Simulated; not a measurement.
{"formula": "Y3Au5", "space_group": "P-62m", "property": "plasma frequency and Fermi velocity", "method": {"name": "r²SCAN", "program": "The DFT code and BoltzTraP2 26.3.1", "known_error": "In our tests on 28 metals, its plasma frequencies missed the measured ones by 13% in the median and were mostly too high, most of all in the magnets Fe and FeSn, at 1.7 and 2.6 times the measured."}, "notes": ["BoltzTraP2 interpolated the bands from 273 irreducible k-points. The sums over the Fermi surface are at 300 K, without spin–orbit coupling. The plasma frequency is Drude's, unscreened. All electrons are taken to have one mean free path λ, which isn't calculated. Correlations that make electrons heavier are left out."], "structure": {"cell": {"a": 7.376, "c": 3.752}, "sites": [["Y", "3f", 0.3804, 0, 0], ["Au", "2d", "1/3", "2/3", 0.5], ["Au", "3g", 0.7692, 0, 0.5]], "relaxed_in": "r²SCAN", "starting_structure": "a calculated one from the Alexandria database"}, "values": {"plasma_frequency_eV": 3.65, "rms_fermi_velocity_1e5_m_per_s": 4.95, "resistivity_times_mean_free_path_1e-16_ohm_m2": 19.9, "lowest_plasma_frequency_eV": 3.34, "highest_plasma_frequency_eV": 4.21, "resistivity_times_mean_free_path_along_best_axis_1e-16_ohm_m2": 14.3, "resistivity_times_mean_free_path_along_worst_axis_1e-16_ohm_m2": 24.8}, "ground_state": {"method": "r²SCAN", "program": "dft", "energy_above_hull_meV_per_atom": 52, "magnetic_order": "none"}, "notes_on_the_results": {"notes": ["The plasma frequency is 3.34 eV in the ab plane and 4.21 along c, with a root mean square of 3.65. On their own k-mesh, these sums have 0.46 states per eV and atom at the Fermi level.", "The resistivity times λ is 24.8 × 10⁻¹⁶ Ω m² in the ab plane and 14.3 along c, with a harmonic mean of 19.9."]}, "run_times": {"this_property": ["r²SCAN single point with band energies, 2 runs (8 atoms, 297 k-points): 21 s (bands at 56 k-points) and 29 s (bands at 120 k-points) on 4 vCPUs (AMD EPYC).", "r²SCAN single point with band energies, 3 runs (8 atoms, 297 k-points): from 13 s (bands at 273 k-points) to 21 s (bands at 320 k-points) on 16 vCPUs (AMD EPYC), summing to 54 s.", "BoltzTraP2, band interpolation and Boltzmann transport, 3 runs (8 atoms, 7 bands): from 7 s (56 irreducible k-points) to 9 s (120 irreducible k-points) on 4 vCPUs (AMD EPYC), summing to 24 s.", "Together these used 19 vCPU-minutes."]}}